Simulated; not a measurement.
{"fragment": "Al(CH3)2BrCl", "formula": "AlC2H6BrCl", "face": "Al₃Ta(110)", "about": "Part of a network of reactions for the thermal atomic layer deposition of Al3Ta on itself. The slab was cut from the crystal at rev-vdW-DF2's lattice (a = 3.846, c = 8.550 Å), and is 8.1 Å thick, with its lowest 57% of atoms held and Al outermost. In rev-vdW-DF2 it had the lowest surface energy of 23 endings of 9 low-index faces that aren't polar, each in its smallest cell, at chemical potentials midway between those of the film's equilibria with its two neighbouring solids. In rev-vdW-DF2's tests of this slab with Cl, CO and an adatom, a finer k-mesh than the energies' moved an energy of adsorption by up to 0.01 eV (0.7%), a wider cell (where the site was the same) by 0.01 eV (0.6%), and more held layers by 0.04 eV (2.3%), where the percentages are of those energies' mean size.", "method": "Plane-wave PAW DFT. rev-vdW-DF2 made the structures and vibrations, from starts that learned potentials proposed, and r²SCAN+rVV10, optB88-vdW and RPBE are single points on those structures. optB88-vdW is close kin to rev-vdW-DF2, so their agreement shows little, and RPBE has no dispersion, so it binds large fragments too weakly. A star marks what is adsorbed. Each fragment is alone in its cell on a clean face, where a film that grows is crowded and rough. Energies are electronic, with no zero-point energy unless they say so. The slab is Al66Ta18, with its lowest 48 atoms held, in a cell of 1.40 nm² by 27.5 Å, with a dipole correction. Its k-mesh is 2×2 shifted for structures and 3×3 for energies, which are extrapolated from a Gaussian smearing of 0.2 eV. Each energy had a search for lower electronic states. rev-vdW-DF2's also tested for a magnet, and the other methods have spin only where it found one. Free molecules and solids were relaxed in rev-vdW-DF2 too, in cells and meshes of their own, and each method has one cutoff for them and the slab. Atoms count as bonded within 1.22 times the sum of their covalent radii plus 0.1 Å, and hollows of different stacking aren't told apart. Wavenumbers are with the slab held still, so by the reduced mass the stretch of a bond to one of its atoms is too low, by up to about half where that atom is much the lighter.", "search": "The learned potential PET-MAD relaxed 112 starts, which were made by docking it at random sites. It then tried 96 changes to the lowest. Another learned potential relaxed 144 more starts. DFT relaxed 5 of the proposed structures.", "known_errors": ["Against 9 binding energies of H, O and small molecules on Ru, Rh and Ir, derived from measurements, the mean absolute error was 0.33 eV (29% of the mean size) in rev-vdW-DF2, 0.49 (43%) in r²SCAN+rVV10, 0.33 (29%) in optB88-vdW and 0.29 (25%) in RPBE. In rev-vdW-DF2, all of them were too strong. RPBE's error is mostly that of NH₃ and two alkanes, which it binds too weakly or not at all. In rev-vdW-DF2, 7 differences between them of over 0.2 eV (0.61 on average) were 25% off, and 100% had the right sign. So rev-vdW-DF2 missed our pass mark (0.2 eV and 25%, with differences under 50% off and 85% right in sign). Trends between faces are barely tested. No measured case had a halogen, a precursor or a large ligand, or was on Mo or a compound.", "In all 26 whole reactions that were checked against tabulated enthalpies (of metal halides, carbonyls and RuO₄), all four methods put the way from the gaseous precursor to the film too far uphill, by a mean 1.6 to 1.9 eV a molecule (47% to 57% of the mean size). Their spread doesn't show this error, and how it's shared among the steps is unknown.", "A random 75 early fragments were searched again, about three times as hard and from another seed. In rev-vdW-DF2 that found a state over 0.1 eV lower (3% of a mean formation energy) in 6 of them, by at most 0.8 eV. The larger ones among them had had about 50 to 65 starts on PET-MAD, where later ones have 112."], "first_starts_that_became_something_else_on_PET-MAD": {"Al(CH3)2Cl* + Br*": 30, "Al(CH3)2Br* + Cl*": 11, "Al(CH3)BrCl* + CH3*": 8, "Al(CH3)Br* + CH3* + Cl*": 3, "others": 3}, "formation_energy_eV": {"reaction": "Al(solid) + HBr(g) + 2 CH4(g) + HCl(g) → Al(CH3)2BrCl* + 2 H2(g)", "rev-vdW-DF2": -2.81, "r²SCAN+rVV10": -2.83, "optB88-vdW": -3.2, "RPBE": -1.73, "range": "1.47 eV, 56% of their mean size (0.39 eV without RPBE)", "signs": "agree"}, "in_rev-vdW-DF2": {"bonded": "Br to 1 Al; Cl to 1 Al", "bonds_to_the_slab_Å": {"Br2–Al(s)": [2.6], "Cl11–Al(s)": [2.42]}, "own_bonds_Å": {"Al1–Br2": 2.49, "Al1–C3": 1.95, "Al1–C7": 1.96, "Al1–Cl11": 2.32}, "bader_charge_e": -0.91, "bader_charges_e": {"Al1": 2.27, "Br2": -0.82, "C3": -0.71, "C7": -0.72, "Cl11": -0.88}, "work_function_eV": {"clean": 4.01, "with_it": 4.36}, "largest_move_of_a_slab_atom_Å": 0.14, "poses_and_their_eV_above_it_on_the_structures_mesh": [["Br to 1 Al; Cl to 1 Al", 0.0], ["Br to 1 Al; Cl to 1 Al", 0.03], ["Al to 4 Al and 1 Ta; Br to 2 Al; Cl to 2 Al", 0.05], ["Br to 1 Al; Cl to 1 Al", 0.09]], "structure_Å": "Al1 0.00 0.00 3.67; Br2 -1.06 -2.04 2.70; C3 -0.76 0.10 5.46; H4 -0.45 -0.76 6.08; H5 -1.86 0.12 5.44; H6 -0.43 1.02 5.98; C7 1.91 -0.02 3.25; H8 2.42 -0.83 3.80; H9 2.12 -0.17 2.18; H10 2.39 0.93 3.55; Cl11 -1.01 1.77 2.55; Al(s) -0.79 -2.26 0.13; Al(s) -0.79 1.93 0.14"}, "run_times": ["a search for a fragment's poses with the learned potential PET-MAD (95 atoms): 739 s on 16 vCPUs (AMD EPYC).", "relaxations with a learned potential, and not DFT (95 atoms): 28 s on one shared H100.", "rev-vdW-DF2 relaxation of a slab, 6 runs (84 to 95 atoms): 35 to 434 s each on 16 vCPUs (AMD EPYC, Intel Xeon).", "rev-vdW-DF2 single point on a slab, with a search for lower electronic states, 3 runs (84 to 95 atoms): 17 to 321 s each on 16 vCPUs (AMD EPYC).", "r²SCAN+rVV10 single point on a slab, with a search for lower electronic states, 2 runs (84 to 95 atoms): 101 to 151 s each on 16 vCPUs (AMD EPYC).", "optB88-vdW single point on a slab, with a search for lower electronic states, 2 runs (84 to 95 atoms): 38 to 54 s each on 16 vCPUs (AMD EPYC).", "RPBE single point on a slab, with a search for lower electronic states, 2 runs (84 to 95 atoms): 43 to 90 s each on 16 vCPUs (AMD EPYC, Intel Xeon).", "rev-vdW-DF2 force constants of an adsorbate by finite differences in the DFT code, 2 runs (95 atoms): 528 to 626 s each on 16 vCPUs (AMD EPYC)."]}